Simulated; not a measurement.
{"formula": "Rb2YZn3F12", "space_group": "R-3m", "property": "optical response and colour of a metal", "method": {"name": "r²SCAN", "program": "dft", "known_error": "In our tests on 21 metals, its reflectance near 633 nm missed the measured one by 4 percentage points in the median, but by 19 to 28 in copper, TiN and AuAl₂, and in an earlier test by 38 in VN."}, "notes": ["The spectrum is that of independent particles, without local fields or spin–orbit coupling. The free electrons' damping isn't calculated, but taken as 0.1 eV. The transitions between bands are smeared by 0.1 eV, and their lifetimes, which would smooth peaks and dips, are left out.", "A reflectance is a flat surface's at normal incidence, and the colour is that of its mirror reflection in daylight. They and ε are means over polarisations. The film is free-standing and has that mean ε, and the sunlight is AM1.5G. The sphere is far smaller than the wavelength, and a value for a range is a mean over photon energy.", "The lowest plasmon is taken as the first energy at which ε₁ rises through zero with an ε₂ under 2, or under 5 if that zero is sharp. The strongest peak of energy loss can lie far higher."], "caution": "The crystal's structure or ground state is in some doubt; see the notes after the results.", "values": {"unscreened_plasma_energy_of_free_electrons_eV": 1.37, "least_unscreened_plasma_energy_over_polarisations_eV": 0.08, "polarisation_of_plasmon_and_onset": "across c", "lowest_plasmon_eV": 1.46, "interband_onset_eV": null, "width_of_clear_window_above_plasmon_eV": 7.99, "reflectance_percent": {"450 nm": 2, "550 nm": 2, "633 nm": 2, "650 nm": 2}, "permittivity_at_633_nm": {"ε1": 1.5, "ε2": 0.34}, "interband_ε2": {"0.5 eV": 12, "0.75 eV": 1.4, "1 eV": 0.32, "1.25 eV": 0.21, "1.5 eV": 0.15, "2 eV": 0.36, "3 eV": 0.13, "5 eV": 0.02}, "colour_CIELAB": {"L*": 15, "a*": 3, "b*": 2, "C*": 3}, "sunlight_absorbed_by_an_opaque_piece_percent": 81, "daylight_through_a_10_nm_film_percent": 97, "width_of_hyperbolic_range_eV": 0.8, "absorption_of_a_small_sphere_in_water_um2_per_um3": {"400 to 700 nm": 2.5, "700 to 1350 nm": 14}, "mean_interband_ε2_from_800_to_2500_nm": 1.7}, "structure": {"cell": {"a": 7.333, "c": 18.651}, "sites": [["Rb", "6c", 0, 0, 0.3865], ["Y", "3a", 0, 0, 0], ["Zn", "9d", 0.5, 0, 0.5], ["F", "18h", 0.1298, 0.8702, 0.1743], ["F", "18h", 0.149, 0.851, 0.9421]], "relaxed_in": "r²SCAN", "starting_structure": "a calculated one from the Alexandria database"}, "ground_state": {"method": "r²SCAN", "program": "dft", "energy_above_hull_meV_per_atom": 46, "magnetic_order": "none"}, "notes_on_the_results": {"notes": ["The free electrons' plasma energy is 1.37 eV (1.7 across c and 0.1 along c). The plasmon is given for light polarised across c, where the crystal conducts best. With the transitions between bands, the lowest plasmon lies at 1.46 eV, where that polarisation's ε₁ rises through zero and ε₂, with the free electrons' part, is 0.24. By axis, the lowest plasmons are: 1.46 eV across c and none under 8 eV along c.", "Up to 8 eV, the mean ε₂ of the transitions between bands has local peaks of 13 at 0.5 eV and 0.41 at 2.1 eV. For light polarised across c, the ε₂ of the transitions between bands is already over 1 at 0.3 eV, the lowest energy that is looked at, so no onset is given. But it falls under 1 higher up. Counting only energies below 5 eV, it stays there longest from 0.83 eV, and that stretch ends at 9.45 eV. It stays under 1 from the plasmon up to 9.45 eV, which is a clear window of 7.99 eV.", "Between 0.5 and 5 eV, a small sphere of it in water absorbs with its most prominent peak at 0.96 eV, where its cross-section for each volume is 79 μm² per μm³ and ε is −3.4 + 0.85i for the polarisation that absorbs most. The sphere's plasmon needs ε₁ near −3.5 and a small ε₂.", "From 0.58 eV to 1.38 eV the crystal is hyperbolic: ε₁ is negative for one polarisation and positive for another, and in both larger in size than ε₂. The loss matters least at 0.88 eV, where ε is −4.8 + 1.1i across c and 2.2 + 0.01i along c. Its lower end is set by the negative ε₁, and just beyond it ε is −14 + 14i across c. Its upper end is set by the negative ε₁, and just beyond it ε is −0.27 + 0.29i across c.", "The remaining notes are on the crystal's structure and ground state.", "The ground state's Fermi level lies about 0.5 eV below a gap of about 5.3 eV, with 1 hole between them for every 18 atoms.", "By the formula's charges, its anions' p bands have holes, which r²SCAN tends to spread too far. A real crystal would probably trap those, on single anions or between two, and so have a gap."]}, "run_times": {"this_property": ["r²SCAN single point with independent-particle optics (18 atoms, 6×6×6 k-mesh, 167 bands, k·p interpolation between the k-points): 1.7 min on 4 vCPUs (Intel Xeon)."]}}